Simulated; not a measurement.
{"formula": "TlPbMnBr5", "space_group": "C2/c", "property": "refractive index and optical absorption", "method": {"name": "r²SCAN+U+rVV10 by independent particles, moved to HSE06's gap, without excitons, local fields, phonons or spin–orbit coupling", "program": "dft", "known_error": "We have no test on magnets, and in our tests on 54 other crystals with direct gaps over 1.2 eV, it missed the refractive index measured below the gap by 3% on average."}, "notes": ["In a magnet one shift for all transitions is crude, and those within an ion's own shell, which colour many such crystals, are missing. If p, d or f levels of Tl and Pb form a band edge, spin–orbit coupling mixes them, which can brighten a weak or forbidden transition, though not one that parity forbids, and can shrink the spread between polarisations.", "Spin–orbit coupling, which is left out, narrows the band gap by an estimated 0.53 eV, and may move the onsets by as much.", "The onsets share the error of HSE06's gap. In our tests on 44 magnetic insulators of 3d metals, HSE06 missed the measured gap, mostly an edge of absorption, by 0.7 eV on average, and was usually too wide.", "Coordinates of k are in the reciprocal axes of the conventional cell.", "The remaining notes are on the crystal's structure and ground state.", "In our tests on five chlorides and bromides, the gap in r²SCAN with a U was up to 1.5 eV too narrow.", "With spin–orbit coupling a gap in r²SCAN+U+rVV10 is usually too narrow, so it needn't be nearer the real one than the gap without.", "r²SCAN+U+rVV10 can choose the wrong magnetic order, or give one to a crystal that really has none."], "values": {"refractive_index_at_long_wavelengths": 2.01, "electronic_permittivity": 4.04, "refractive_index_at_589_nm": 2.09, "refractive_index_at_589_nm_by_polarisation": {"nearly perpendicular to the ab plane": 2.06, "at 9° from a": 2.08, "along b": 2.12}, "birefringence_at_long_wavelengths": 0.053, "birefringence_at_589_nm": 0.06, "abbe_number": 18, "onset_of_direct_absorption_at_1_per_μm_eV": 4.17, "onset_above_band_gap_eV": 0.16, "onset_of_direct_absorption_at_10_per_μm_eV": 4.4, "direct_absorption_at_589_nm_per_μm": 0, "efficiency_of_an_ideal_solar_cell_0.5_μm_thick_by_direct_absorption_percent": 0.0}, "structure": {"cell": {"a": 9.384, "b": 12.822, "c": 10.199, "beta": 112.67}, "sites": [["Tl", "4e", 0, 0.3587, 0.25], ["Pb", "4a", 0, 0, 0], ["Mn", "4e", 0, 0.6811, 0.25], ["Br", "4e", 0, 0.1105, 0.25], ["Br", "8f", 0.1358, 0.2097, 0.63], ["Br", "8f", 0.1718, 0.4297, 0.956]], "relaxed_in": "r²SCAN+U+rVV10 (U = 1.7 eV on Mn)", "starting_structure": "a calculated one from the Alexandria database"}, "ground_state": {"method": "r²SCAN+U+rVV10", "program": "dft", "energy_above_hull_meV_per_atom": 86, "magnetic_order": "antiferromagnetic"}, "notes_on_the_results": {"notes": ["Every transition is moved up by 0.53 eV, which makes the least direct gap 4.17 eV, as in HSE06. The band gap in HSE06 is 4.01 eV, and without phonons nothing is absorbed between the two.", "The transition across r²SCAN+U+rVV10's least direct gap, at a point near k = (0.33, 0.32, −0.17), is weak: its Kane energy 2|p|²/m is 0.54 eV, as a mean over polarisations. The first transition at that point whose mean Kane energy is 1 eV or more lies 0.64 eV higher.", "Some polarisation reaches 1 per μm at 4.17 eV, and at 4.26 eV all of them do, a spread of 0.09 eV. The first polarisation lies perpendicular to the bc plane and the last along b, 90° apart.", "Up to 11 eV, the mean ε₂, smoothed by 0.1 eV, has peaks of 6.5 at 5.8 eV and 3.3 at 9.7 eV."]}, "run_times": {"this_property": ["HSE06 single point with band energies (16 atoms, 12 k-points, bands at 6 k-points, spin-polarised): 2.4 min on 16 vCPUs (Intel Xeon).", "r²SCAN+U+rVV10 single point with independent-particle optics (16 atoms, 84 k-points, 184 bands, k·p interpolation between the k-points, spin-polarised): 3.7 min on 16 vCPUs (Intel Xeon).", "r²SCAN+U+rVV10 single point with independent-particle optics (16 atoms, 84 k-points, 1 k-point for the optics, 55 empty bands, spin-polarised): 2.5 min on 16 vCPUs (Intel Xeon).", "Together these used 2.3 vCPU-hours."]}}